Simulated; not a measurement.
{"formula": "AgFeO4", "space_group": "P-1", "property": "relaxed structure and formation energy", "method": {"name": "r²SCAN+U (U = 2.5 eV on Fe)", "program": "dft", "known_error": "On oxides and halides with a U in our tests, it missed measured formation enthalpies by 0.03 eV per atom and volumes by 1% on average. Its competing phases and elements may have used any of our builds. Put on one zero, their energies agreed within 0.13 meV per atom in nine of ten, but about one magnetic run in fifty ended in another state."}, "notes": ["A learned potential took the relaxation's first steps, and DFT finished it. No distortion of lower symmetry was looked for, except any that an order of spins or orbitals brings, so the crystal may be unstable against one.", "The hull is built from a list of measured and predicted phases of these elements, in the same method. Most of those were relaxed by a learned potential and then loosely by DFT, which in a few left the potential's cell as it was.", "The energies of the metals with a U, and of O₂, F₂ and Cl₂, each have a shift that is fitted to measured formation enthalpies.", "A label such as O1 counts that element's sites, in the structure's order.", "The formation energy is relative to fcc Ag, Fe's fitted energy and O₂'s fitted energy.", "Our list of phases has no other structure of this formula, so none was compared.", "Its gap is called direct or indirect in the zone of the magnetic cell, which is twice as large as the crystal's primitive cell and folds its bands.", "In our tests on oxides, the gap in r²SCAN with a U missed measured ones by 0.5 eV on average, and was about as often too wide as too narrow.", "r²SCAN+U can choose the wrong magnetic order, or give one to a crystal that really has none."], "caution": "Some of these results are doubtful; see the notes after them.", "structure": {"cell": {"a": 4.753, "b": 5.1, "c": 6.334, "alpha": 84.99, "beta": 69.23, "gamma": 88.33}, "sites": [["Ag", "2i", 0.1777, 0.3756, 0.1474], ["Fe", "2i", 0.4823, 0.2353, 0.6027], ["O", "2i", 0.053, 0.9625, 0.9012], ["O", "2i", 0.2254, 0.5256, 0.6144], ["O", "2i", 0.3232, 0.0768, 0.4179], ["O", "2i", 0.4489, 0.698, 0.1345]], "relaxed_in": "r²SCAN+U (U = 2.5 eV on Fe)", "before_relaxation": {"source": "a calculated one from the Alexandria database", "space_group": "P-1", "cell": {"a": 4.835, "b": 5.246, "c": 6.485, "alpha": 85.7, "beta": 68.52, "gamma": 88.52}, "sites": [["Ag", "2i", 0.1795, 0.3683, 0.1491], ["Fe", "2i", 0.4838, 0.241, 0.6025], ["O", "2i", 0.0456, 0.9677, 0.8988], ["O", "2i", 0.2224, 0.5274, 0.6124], ["O", "2i", 0.3335, 0.0795, 0.413], ["O", "2i", 0.4443, 0.6919, 0.1354]]}}, "values": {"formation_energy_eV_per_atom": -0.616, "energy_above_hull_meV_per_atom": 170, "band_gap_eV": 0.15, "gap_is_direct": false, "least_direct_gap_eV": 0.2, "density_g_per_cm3": 5.29, "volume_Å3_per_atom": 11.92, "magnetic_order": "antiferromagnetic", "kind_of_order_is_decided_in_this_method": true, "net_moment_μB_per_formula_unit": 0.0, "dimensions_of_bonding": 3, "is_polar": false, "nearest_neighbours_Å": {"O–O": 1.26, "Fe–O": 1.81, "Ag–O": 2.06}, "neighbours": {"Ag": "5 O (4 at 2.06 to 2.17 and 1 at 2.46 Å) and 1 Ag at 3.11 Å [AgO₅ square pyramid; 1 more O at 2.92 Å]", "Fe": "6 O (5 at 1.81 to 1.94 and 1 at 2.58 Å)", "O1": "1 O at 1.26 Å, 1 Ag at 2.17 Å (O–O–Ag 114°) and 1 Fe at 2.58 Å", "O2": "2 Fe at 1.88 and 1.94 Å and 1 Ag at 2.06 Å", "O3": "2 Fe at 1.81 and 1.85 Å (100° apart) and 1 Ag at 2.46 Å", "O4": "1 Fe at 1.87 Å and 2 Ag at 2.08 and 2.10 Å"}, "shortest_distances_of_other_pairs_Å": {"Fe–Fe": 2.8, "Ag–Fe": 3.37}, "lowest_mixture_of_other_formulas": [{"formula": "Fe2O3", "space_group": "R-3c", "share_of_atoms": 0.417, "formation_energy_eV_per_atom": -1.703, "structure_is_from": "the Materials Project"}, {"formula": "AgO", "space_group": "P2_1/c", "share_of_atoms": 0.333, "formation_energy_eV_per_atom": -0.23, "structure_is_from": "the Materials Project"}, {"formula": "O2", "share_of_atoms": 0.25}], "energy_above_that_mixture_meV_per_atom": 170}, "notes_on_the_results": {"notes": ["Through its 5 O, Ag shares an edge with 1 Ag, and corners with 7 Fe. Through its 6 O, Fe shares edges with 2 Fe, and corners with 7 Ag.", "The crystal holds O₂ or O₃ units that are hardly reduced. They gain from oxygen's fitted energy without having reacted, so it looks more stable than it is.", "Occupations of the d shells' natural orbitals, out of 1 for each spin, with U = 2.5 eV on Fe: Fe, majority 0.99 × 3, 0.97, 0.72 and minority 0.38, 0.27, 0.20, 0.17, 0.16.", "The electrons with a U may settle in several states, and this is the lowest that a search found in this cell."]}, "run_times": {"relaxation_and_ground_state": ["The learned potential PET-OMat, first guess at the structure, which DFT may not use (12 atoms): 17 s on 4 vCPUs (AMD EPYC).", "r²SCAN+U single point, 3 runs (12 atoms, 75 k-points, spin-polarised): 16 to 22 s each on 4 vCPUs (AMD EPYC), summing to 59 s.", "r²SCAN+U single point, 41 runs: from 6 s (24 atoms, 24 k-points, spin-polarised, light settings) to 46 s (24 atoms, 350 k-points, spin-polarised) on 16 vCPUs (AMD EPYC), summing to 12 min.", "r²SCAN+U search for the lowest filling of the orbitals, 2 runs (spin-polarised, light settings): 23 s (24 atoms, 12 k-points) and 32 s (12 atoms, 18 k-points) on 4 vCPUs (AMD EPYC).", "r²SCAN+U search for the lowest filling of the orbitals (24 atoms, 12 k-points, spin-polarised, light settings): 14 s on 16 vCPUs (Intel Xeon).", "r²SCAN+U relaxation, 8 runs: from 37 s (24 atoms, 150 k-points, spin-polarised, 5 steps) to 1.9 min (12 atoms, 280 k-points, spin-polarised, 10 steps) on 16 vCPUs (AMD EPYC), summing to 8.3 min.", "r²SCAN+U single point, 110 runs (spin-polarised): from 9 s (24 atoms, 24 k-points, light settings) to 3.5 min (24 atoms, 120 k-points, light settings) on 16 vCPUs (Intel Xeon), summing to 91 min.", "r²SCAN+U single point, 10 runs (24 atoms, spin-polarised, light settings): from 33 s to 1.7 min (both of those: 64 k-points) on 4 vCPUs (Intel Xeon), summing to 7.8 min.", "r²SCAN+U relaxation, 4 runs (spin-polarised): from 43 s (24 atoms, 72 k-points, 7 steps) to 3.8 min (24 atoms, 144 k-points, 9 steps) on 16 vCPUs (Intel Xeon), summing to 7.3 min.", "r²SCAN+U single point with band energies, 3 runs (24 atoms, 350 k-points, spin-polarised): from 45 s (bands at 60 k-points) to 3.2 min (bands at 261 k-points) on 16 vCPUs (Intel Xeon), summing to 5.0 min.", "Together these used 34 vCPU-hours."]}}